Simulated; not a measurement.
{"formula": "Ta6Ni16Ge7", "space_group": "Fm-3m", "property": "electric field gradients and quadrupole couplings", "method": {"name": "r²SCAN", "program": "our DFT code", "known_error": "In our tests on 74 crystals, 83 quadrupole couplings of various elements lay typically 10% from the measured ones, and within 25% four times in five, though small ones can be far off."}, "notes": ["The gradients are for atoms at rest. Vzz is the tensor's principal value of largest size. A coupling is the size of eQVzz/h, for the isotope's tabulated quadrupole moment Q (Stone, IAEA, INDC(NDS)-0833, 2021). A site's number counts its element's sites in the structure's order.", "Spin–orbit coupling is left out, which can move the gradients at and beside Ta. In our tests it moved some heavy elements' by next to nothing, and Bi's in Bi₂Se₃ by over half."], "caution": "Some of these results are doubtful; see the notes after them.", "values": {"sites": {"Ta": {"Vzz_1e21_V_per_m2": 9.89, "asymmetry": 0.0, "isotope": "181Ta", "quadrupole_coupling_size_MHz": 758, "highest_NQR_line_MHz": 162}, "Ni1": {"Vzz_1e21_V_per_m2": -2.9, "asymmetry": 0.0, "isotope": "61Ni", "quadrupole_coupling_size_MHz": 11.4, "highest_NQR_line_MHz": 5.68}, "Ni2": {"Vzz_1e21_V_per_m2": 1.49, "asymmetry": 0.0, "isotope": "61Ni", "quadrupole_coupling_size_MHz": 5.85, "highest_NQR_line_MHz": 2.93}, "Ge1": {"Vzz_1e21_V_per_m2": 0.0}, "Ge2": {"Vzz_1e21_V_per_m2": -6.33, "asymmetry": 0.68, "Vzz_axis": "along ⟨100⟩", "isotope": "73Ge", "quadrupole_coupling_size_MHz": 30.0, "highest_NQR_line_MHz": 4.81}}}, "structure": {"cell": {"a": 11.328}, "sites": [["Ta", "24e", 0.2981, 0, 0], ["Ni", "32f", 0.1171, 0.1171, 0.1171], ["Ni", "32f", 0.3337, 0.3337, 0.3337], ["Ge", "4a", 0, 0, 0], ["Ge", "24d", 0, 0.25, 0.25]], "relaxed_in": "r²SCAN", "starting_structure": "a calculated one from the Materials Project"}, "ground_state": {"method": "r²SCAN", "program": "our DFT code", "energy_above_hull_meV_per_atom": 0, "magnetic_order": "none"}, "notes_on_the_results": {"notes": ["By Löwdin's projections, Ge2's p orbital along the axis of Vzz holds 1.16 electrons, and the two across it 1.12 each on average. These counts move charge from anions to cations, so they compare only between sites with like neighbours, and to about 0.03 electron. In our tests an imbalance of under 0.2 electron followed the gradient poorly.", "The gradient at Ni1 and Ni2 is less sure than the known error says. In our repeats of gradients over 0.3 × 10²¹ V/m² that passed our other checks, our DFT code's and VASP's sizes differed by over a quarter at 17 of 48 sites of Ni and 12 of 44 of Ir, against 4% of all others.", "At Ta, Ni1 and Ni2, a coarser mesh of k-points may change the gradient by up to a quarter, or by 0.04 × 10²¹ V/m² where it is small."]}, "run_times": {"this_property": ["Our DFT code, r²SCAN single point with electric field gradients (29 atoms, 7×7×7 k-mesh): 18 s on 16 vCPUs (AMD EPYC).", "Our DFT code, r²SCAN single point with electric field gradients (29 atoms, 5×5×5 k-mesh): 31 s on 4 vCPUs (AMD EPYC).", "Our DFT code, r²SCAN single point (29 atoms, 6×6×6 k-mesh): 61 s on 4 vCPUs (AMD EPYC).", "Together these used 11 vCPU-minutes."]}}